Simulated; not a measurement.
{"formula": "Ca2MgWN4", "space_group": "Pmn2_1", "property": "Seebeck coefficient against doping and temperature", "of": {"carriers": "electrons"}, "method": {"name": "Boltzmann equation at a constant relaxation time, on r²SCAN's bands with spin–orbit coupling", "program": "The DFT code and BoltzTraP2 26.3.1", "known_error": "In our only tests with gaps over 1 eV in r²SCAN, on three oxides and TiCoSb, whose gaps reach 2.2 eV, it fell short of all 14 measured coefficients, typically by a third."}, "notes": ["BoltzTraP2 interpolated the bands from 133 k-points that symmetry leaves distinct, and misses further points near the edges by about 1 meV.", "Each mass is that of one parabolic band with as many electrons and the same conductivity or Seebeck coefficient.", "The values without an axis are for grains of all orientations side by side.", "While one sign of carrier conducts, the coefficient depends on how the relaxation time changes with energy, and not on its length. The second set of values has scattering in proportion to the density of states, which in doped crystals missed measurements by more, nearly always falling short, and sometimes had the wrong sign.", "The highest power factor is sought among the dopings of 10¹⁷ to 10²¹ per cm³ that give the coefficient the carriers' own sign, and leave the Fermi level within 0.5 eV of the gap.", "Doping only moves the Fermi level in the static crystal's bands, which is crude at 10²¹ per cm³. Phonon drag and polarons are left out, and whether the crystal can be so doped or so heated isn't calculated.", "The remaining notes are on the crystal's structure and ground state.", "The gap in r²SCAN is typically 20 to 30% too narrow, by our tests."], "values": {"net_doping_per_cm3": [1e+18, 1e+19, 1e+20, 1e+21], "seebeck_coefficient_microvolt_per_K": {"300 K": [-592, -395, -211, -72], "600 K": [-692, -494, -299, -121], "900 K": [-740, -542, -345, -157]}, "seebeck_coefficient_with_scattering_by_density_of_states_microvolt_per_K": {"300 K": [-502, -307, -138, -65], "600 K": [-632, -435, -247, -101], "900 K": [-695, -497, -303, -127]}, "seebeck_coefficient_by_axis_microvolt_per_K": {"a": {"300 K": [-605, -409, -226, -80], "600 K": [-705, -507, -311, -124], "900 K": [-745, -546, -348, -153]}, "b": {"300 K": [-549, -352, -163, -37], "600 K": [-637, -439, -245, -91], "900 K": [-696, -498, -303, -134]}, "c": {"300 K": [-611, -415, -229, -73], "600 K": [-704, -506, -310, -126], "900 K": [-751, -553, -355, -166]}}, "conductivity_over_relaxation_time_1e18_per_ohm_m_s": {"300 K": [0.017, 0.17, 1.6, 14], "600 K": [0.015, 0.15, 1.5, 13], "900 K": [0.014, 0.14, 1.4, 13]}, "conductivity_over_relaxation_time_by_axis_1e18_per_ohm_m_s": {"a": {"300 K": [0.017, 0.17, 1.7, 17], "600 K": [0.017, 0.17, 1.6, 16], "900 K": [0.016, 0.16, 1.6, 16]}, "b": {"300 K": [0.015, 0.15, 1.3, 4.7], "600 K": [0.0084, 0.083, 0.77, 4.6], "900 K": [0.0062, 0.061, 0.59, 4.4]}, "c": {"300 K": [0.02, 0.2, 2.0, 19], "600 K": [0.02, 0.2, 2.0, 19], "900 K": [0.019, 0.19, 1.9, 19]}}, "fermi_level_above_the_conduction_band_bottom_eV": {"300 K": [-0.11, -0.05, 0.02, 0.14], "600 K": [-0.28, -0.16, -0.04, 0.13], "900 K": [-0.48, -0.3, -0.11, 0.11]}, "conductivity_mass_in_electron_masses": {"300 K": [1.6, 1.6, 1.7, 2.1], "600 K": [1.9, 1.9, 1.9, 2.1], "900 K": [2.0, 2.0, 2.1, 2.2]}, "seebeck_mass_in_electron_masses": {"300 K": [2.1, 2.2, 2.3, 2.5], "600 K": [2.3, 2.3, 2.3, 2.3], "900 K": [2.3, 2.3, 2.3, 2.2]}, "highest_power_factor_over_relaxation_time_1e10_W_per_m_K2_s": {"300 K": 8.6, "600 K": 21, "900 K": 32}, "doping_at_that_power_factor_per_cm3": {"300 K": 3e+20, "600 K": 6e+20, "900 K": 9e+20}, "seebeck_coefficient_at_that_power_factor_microvolt_per_K": {"300 K": -132, "600 K": -154, "900 K": -163}, "gap_of_these_bands_eV": 2.98}, "structure": {"cell": {"a": 7.071, "b": 6.418, "c": 5.427}, "sites": [["Ca", "4b", 0.2471, 0.1762, 0], ["Mg", "2a", 0, 0.3476, 0.4828], ["W", "2a", 0, 0.6616, 0.9754], ["N", "2a", 0, 0.3936, 0.104], ["N", "2a", 0, 0.6379, 0.6376], ["N", "4b", 0.2273, 0.8069, 0.0517]], "relaxed_in": "r²SCAN", "starting_structure": "a calculated one from the Alexandria database"}, "ground_state": {"method": "r²SCAN", "program": "dft", "energy_above_hull_meV_per_atom": 35, "magnetic_order": "none"}, "notes_on_the_results": {"notes": ["The bands have a gap of 2.98 eV, against a gap of 2.99 eV without spin–orbit coupling.", "Within 0.3 eV of their bottom, the conduction bands have minima at a point near k = (0, 0.22, 0) (2 valleys, in one spin–orbit branch), at a point near k = (0, 0.22, 0) (2 valleys, in one spin–orbit branch, 0.02 eV higher) and at a point near k = (0, 0.38, 0) (2 valleys, in one spin–orbit branch, 0.27 eV higher). Here k is in the reciprocal axes of the conventional cell. Valleys with a barrier of under 15 meV between them count as one. Where the coupling parts the spins, a valley that is named for a point may lie beside it."]}, "run_times": {"this_property": ["r²SCAN+SOC single point with band energies, 3 runs (16 atoms, 48 k-points): from 17 s (bands at 4 k-points) to 2.7 min (bands at 126 k-points) on 16 vCPUs (Intel Xeon), summing to 3.7 min.", "BoltzTraP2, band interpolation and Boltzmann transport (16 atoms, 28 bands, 133 irreducible k-points): 8 s on 4 vCPUs (AMD EPYC).", "BoltzTraP2, band interpolation and search for valleys (16 atoms, 28 bands, 133 irreducible k-points): 3 s on 4 vCPUs (AMD EPYC).", "Together these used 60 vCPU-minutes."]}}